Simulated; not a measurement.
{"formula": "AgGa5Se4S4", "space_group": "P-42m", "property": "second-order optical susceptibility", "method": {"name": "r²SCAN perturbation theory to third order, for the electrons at low frequency with the ions held", "program": "The DFT code, with our own scripts for the figures over directions", "known_error": "In our tests on CdTe, ZnGeP₂, GaAs and ZnO, whose gaps in r²SCAN are under 1.5 eV, the largest entries were 1.2, 1.2, 1.35 and 3.2 times those measured with infrared light (ZnO's by Zu et al., arXiv:2304.14532), and a smaller entry was far rougher."}, "notes": ["The response has local fields but no excitons, and keeps r²SCAN's own gap, which is about 1.0 eV on its k-mesh, though a mesh can miss the band edges.", "d is half of χ⁽²⁾, in Voigt's notation with x, y and z along a, b and c. Symmetry, and Kleinman's at low frequency, gives the entries that aren't listed, and all change sign in the inverted crystal.", "A powder's d is Kurtz and Perry's root mean square over orientations, which ignores phase matching. The largest d is a size, without its sign.", "Miller's ratio is the powder's d over the cube of the mean linear susceptibility.", "The remaining notes are on the crystal's structure and ground state.", "r²SCAN puts Cu's and Ag's filled d levels too high, so such a compound's gap is typically 0.6 to 1.1 eV too narrow, and can close."], "structure": {"cell": {"a": 5.365, "c": 11.431}, "sites": [["Ag", "1a", 0, 0, 0], ["Ga", "1b", 0.5, 0.5, 0.5], ["Ga", "4m", 0, 0.5, 0.2694], ["Se", "4n", 0.2672, 0.2672, 0.146], ["S", "4n", 0.243, 0.243, 0.606]], "relaxed_in": "r²SCAN", "starting_structure": "a calculated one, made by putting other elements into a structure from the Materials Project or the Crystallography Open Database and relaxing it with the learned potential PET-OMat"}, "values": {"powder_d_pm_per_V": 18.6, "largest_d_with_pump_and_harmonic_polarised_alike_pm_per_V": 25.4, "light_polarised_for_that_d": "at θ = 55° from z and φ = 45° from x", "d_pm_per_V": {"d14": 22.0}, "refractive_indices_for_light_polarised": {"across c": 2.51, "along c": 2.498}, "miller_ratio_pm_per_V": 0.126}, "ground_state": {"method": "r²SCAN", "program": "dft", "energy_above_hull_meV_per_atom": 13, "magnetic_order": "none"}, "run_times": {"this_property": ["r²SCAN DFPT Raman tensors and χ⁽²⁾ with their ground state (14 atoms, 50 k-points, 256-point k-mesh for the density and further k-points of its own for the field's response): 10 min on 16 vCPUs (AMD EPYC)."]}}